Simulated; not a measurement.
{"film": "amorphous InGaZnO₄ of low density (5.24 g/cm³)", "defect": "one added H", "series": "Added H atoms in amorphous InGaZnO₄ of low density (5.24 g/cm³), from site to site", "method": "Plane-wave PAW DFT in our DFT code, at the one k-point (¼, ¼, ¼) and at the film's own fixed lattice. r²SCAN found the structures, with the middle of a smooth cutoff at 330 eV in the searches and then at 540 eV. HSE06, DD-PBE0 and HISS are single points at those structures, at 510 eV. DD-PBE0 has 1/ε∞ = 0.307 of exact exchange, by the film's calculated ε∞, and HISS is a double range-separated hybrid. An even number of electrons was relaxed without spin, and then tested for a lower magnetic state in r²SCAN, but in the hybrids only at saddles with a narrow gap. \"HSE06, relaxed\" is no single point, but has each structure converged again in HSE06. At each charge DFT relaxed starting structures about the site, and for a full shell that stayed there a learned potential proposed more. The lowest form at the site was taken, which needn't be the lowest in the cell. Where hops were searched, it then settled, step by step, into any lower minimum that it reaches with its electrons kept, either over less than 0.2 eV or, if that minimum is no hop away, by a way no higher than its lowest hop. Values are for the settled form unless they say otherwise. H was searched throughout one sphere, of radius 3.5 Å about an O, so its forms lie at different places. At +1 it's a hydroxyl. At −1 it was searched as H⁻ on metal, and separately as a hydroxyl beside two electrons that metals trap within 4.2 Å of the H, and a level takes the lower of those in each method unless it says otherwise. That second search mostly began by drawing two metals together as the O between them made way. It had no learned potential, hops or settling, so how fast its form arises is unknown, and charge 0 wasn't started from it. A hop moves an O or H by over 1.5 Å to another site, or changes what an H is bonded to. It keeps any trapped electrons at every minimum and saddle on its way, and in r²SCAN has a barrier back of at least 0.15 eV. Its barrier is r²SCAN's highest saddle over the start, with no zero-point energy or correction for images. Where it has several, those within 0.1 eV of that one were tested too, and some lower ones, as where its prefactor is large. Its rate adds the waiting time over any of them that lengthens the wait by a quarter or more in some method. An untested one may still be the slowest. A rate is along that one way, and counts no time in any minimum but the start. A hop's end may fall further. A single hop may be undone, so these aren't the activation energies of diffusion. Climbing-image nudged elastic bands (NEBs) ran towards the likeliest neighbouring minima. A saddle was sought at each hump, and any that converged was relaxed down both sides, until saddles, or NEBs with no hump, joined the two ends, or a few rounds had run. The lowest hops found are given, with each sort of end in turn. Rates are from harmonic transition-state theory with quantum modes and no thermal expansion, times Skodje and Truhlar's tunnelling factor for a parabolic barrier. A prefactor is one saddle's rate divided by exp(−barrier/kT), so it includes the zero-point energy, which the barrier leaves out. Every method's rate has r²SCAN's prefactor, in which any other mode within 15 cm⁻¹ of zero counts as 15. The modes are the whole cell's, at the lower cutoff. Structures and charges are r²SCAN's. In, Ga and Zn count as bonded to O within 2.65, 2.35 and 2.5 Å, and to H within 2.45, 2.2 and 2.25. A bond to O is broken or made if it passes that by 0.15 Å on both sides. Coordinates are in Å from the O, the vacant site, the H or the middle of two H.", "film's_making": "The film is modelled by 8 cubic, periodic and stoichiometric cells of 168 atoms, with no surface and no hydrogen of their own. A learned potential cooled each from a melt, at 10 K/ps from 1,900 to 700 K, in a swollen box that it then released, which left it less dense, with wider voids. r²SCAN relaxed the cells to zero pressure, though a cube keeps a shear stress of about 1 GPa, and aged them: it put a vacancy (neutral, and +2) or a proton at each O, or a hydride beside each metal atom, relaxed, undid that and relaxed again, and kept any form that was over 0.04 eV lower with no O–O or metal–metal bond. A wider search can still find lower ones. A sputtered or ALD film isn't made so, and its structure may differ.", "known_errors": "At 34 sites r²SCAN's search was repeated with twice the effort and another seed. Of their 50 lowest barriers, 37 stayed within 0.05 eV. The rest moved by a median of 24%, and three several-fold, mostly as the defect began in another form. At the full cutoff and with opposite finite differences, 12 hops' r²SCAN prefactors moved by 0.08 of a decade (root mean square; 20%), but the harmonic approximation itself wasn't tested. Converged again in cells eight times as large, in r²SCAN at the lower cutoff, 61 barriers moved by 0.10 eV (root mean square; 12% of their mean), and most where the defect rearranges the film widely. Nine more had saddles whose filled level lay over r²SCAN's conduction edge or within 0.3 eV of it, and at least four of those ionised. Even with their electrons kept at the defect, the nine fell by 25% on average (17% in HSE06 at those structures), and two by over 75%. At the same structures, 31 r²SCAN barriers differed in VASP by 0.05 eV (root mean square; 6%). Against the RPA at the same structures, 36 barriers of defects with H were on average 12% lower in r²SCAN, and 7 to 8% in HSE06 and DD-PBE0, while HISS's scattered by 12%. For 24 of bare vacancies, the root mean square difference was 5% in HSE06 and DD-PBE0, 10% in r²SCAN and 14% in HISS. ", "lab_check": "We found no measurement of single hops in a film, or of H⁻'s, so only H⁺'s long-range diffusion was tested. For H⁺ in crystalline In₂O₃, HSE06's diffusivity at 450 °C was 6 times the measured one, within our bar of 30 times, but its activation energy was 44% (0.21 eV) too high, which misses our bar of 25%. In amorphous InGaZnO₄, HSE06's diffusivity (a geometric mean of eight cells) was off from four measured ones by a factor of 12 (from the logarithms' root mean square), within the bar of 30, being about 12 times too low at 100 °C and 19 times too high at 400. Its activation energy was 54% (0.44 eV) over the slope through those four, which misses the bar of 25%, and the other methods' were 46 to 68% over. The search was widened after the first comparison, in which HSE06 had a factor of 14 and 61%. The four are from one study, by way of a later paper's figure, of films rich in H whose ratio we took to be 1:1:1, and don't lie on one line: deuterium's slope up to 200 °C is 0.89 eV, and H's from 300 °C is 1.29. In crystalline ZnO, where we set no bar as measured slopes disagree, HSE06's diffusivity at 300 °C was about 85 times two measured ones, which traps may lower. Models of films' anneals and transistors' drift that were built on like calculations have missed their tests against measurements.", "cell": {"atoms": "In24 Ga24 Zn24 O96", "side_Å": 13.11, "film's_density_g/cm³": 5.24}, "site": "cell 2, site 117, an O that was chosen at random, apart from its cell's others", "charges": [{"charge": "+1", "start": {"hydrogen_is": "a hydroxyl", "hydrogen": [{"nearest_O_Å": 0.968, "next_O_Å": 2.16, "between_those_O_Å": 3.13, "nearest_O's_metals": "Ga at 2.09 Å (5 O), Ga at 2.10 Å (5 O), Zn at 2.15 Å (4 O)", "Bader_charge_e": 0.57}]}, "search": "16 relaxations at neighbouring places, 30 NEBs and 40 saddles", "hops": [{"hop": "the proton moves to another O", "saddles_on_the_way": 2, "at_the_highest": "H turns on its O", "H_moves_Å": [2.37], "film's_change": {"furthest_move": "Ga by 0.35 Å", "bonds_broken": "1 Ga–O"}, "saddle": {"its_unstable_mode_moves_most": "H", "hydrogen": [{"nearest_O_Å": 0.981, "next_O_Å": 1.97, "between_those_O_Å": 2.76, "nearest_O's_metals": "Ga at 1.90 Å (4 O), Ga at 1.92 Å (4 O)", "Bader_charge_e": 0.61}], "atoms_within_3.5_Å_of_the_moving_H_xyz": "H 0.00 0.00 0.00; O -0.42 0.59 0.67; O 1.10 -1.63 0.04; Ga -1.78 -0.61 1.26; Ga 1.20 1.27 1.45; O 2.43 0.78 0.16; O -1.78 -1.91 0.02; Ga -0.24 -2.49 -1.07; O 0.23 -1.50 -2.64; Ga 2.87 -1.05 -0.26; O -2.58 1.02 -1.34; O 0.38 2.72 -1.53; O 1.24 0.36 3.01; Ga 2.46 2.04 -1.30", "imaginary_wavenumber_cm⁻¹": 287}, "end": {"hydrogen_is": "a hydroxyl", "hydrogen": [{"nearest_O_Å": 0.983, "next_O_Å": 1.96, "between_those_O_Å": 2.78, "nearest_O's_metals": "Ga at 1.93 Å (4 O), Ga at 1.94 Å (4 O), Zn at 2.28 Å (4 O)", "Bader_charge_e": 0.63}]}, "end_over_the_start_eV": {"r²SCAN": 0.29, "HSE06": 0.29, "DD-PBE0": 0.3, "HISS": 0.28, "HSE06, relaxed": 0.28}, "barrier_eV": {"r²SCAN": 0.6, "HSE06": 0.63, "DD-PBE0": 0.65, "HISS": 0.67, "HSE06, relaxed": 0.62}, "barrier's_range_across_methods": {"eV": 0.06, "percent_of_their_mean": 10}, "repeats": [{"method": "Exact exchange with RPA correlation in our DFT code, on r²SCAN's orbitals, with a screening cutoff of 200 eV and at the same k-point and structures. The program warns of so coarse a mesh, but in one InGaZnO₄ cell a 2×2×2 one moved a level and two barriers by under 0.01 eV (about 1% of a barrier).", "barrier_eV": 0.67}], "zero-point_change_eV": -0.02, "other_saddles_that_slow_it": [{"over_r²SCAN's_highest_eV": {"r²SCAN": -0.07, "HSE06": -0.05, "DD-PBE0": -0.01, "HISS": 0.05}, "imaginary_wavenumber_cm⁻¹": 471, "zero-point_change_eV": -0.12, "prefactor_THz": {"100 °C": 300.0, "250 °C": 110.0, "400 °C": 63.0}}], "rates": {"100 °C": {"prefactor_THz": 23.0, "log10_of_the_rate_per_second": {"r²SCAN": 5.2, "HSE06": 4.9, "DD-PBE0": 4.5, "HISS": 4.2, "HSE06, relaxed": 4.9}, "range_in_decades": 1.0, "H's_rate_over_D's": 1.4}, "250 °C": {"prefactor_THz": 21.0, "log10_of_the_rate_per_second": {"r²SCAN": 7.5, "HSE06": 7.3, "DD-PBE0": 7.0, "HISS": 6.7, "HSE06, relaxed": 7.3}, "range_in_decades": 0.8, "H's_rate_over_D's": 1.4}, "400 °C": {"prefactor_THz": 20.0, "log10_of_the_rate_per_second": {"r²SCAN": 8.8, "HSE06": 8.6, "DD-PBE0": 8.3, "HISS": 8.1, "HSE06, relaxed": 8.6}, "range_in_decades": 0.7, "H's_rate_over_D's": 1.4}}, "notes": ["Its rates, and H's over D's (in r²SCAN), count the other saddle given too, while the barrier and the prefactor beside them are those of r²SCAN's highest alone. A height over it is from single points at both saddles, as the search left them, with spin tested only at a narrow gap. Relaxed HSE06 takes HSE06's."]}, {"hop": "the proton moves to another O", "saddles_on_the_way": 2, "H_moves_Å": [3.29], "film's_change": {"furthest_move": "Zn by 0.32 Å"}, "saddle": {"its_unstable_mode_moves_most": "H", "hydrogen": [{"nearest_O_Å": 1.142, "next_O_Å": 1.32, "between_those_O_Å": 2.35, "nearest_O's_metals": "Ga at 1.92 Å (4 O), Zn at 2.04 Å (4 O), Ga at 2.06 Å (5 O)", "Bader_charge_e": 0.6}], "atoms_within_3.5_Å_of_the_moving_H_xyz": "H 0.00 0.00 0.00; O 1.13 -0.08 0.14; O -1.04 0.81 0.06; Ga 0.60 1.89 -0.14; Zn -1.51 -0.69 1.47; Zn 1.64 -0.63 2.03; O -2.32 -1.41 -0.10; Ga 2.34 -1.05 -1.00; O -0.17 -0.08 2.75; O 0.89 1.85 -1.95; Ga -2.69 0.21 -0.96; O 2.40 2.46 0.53; O 2.68 -2.22 0.37", "imaginary_wavenumber_cm⁻¹": 770}, "end": {"hydrogen_is": "a hydroxyl", "hydrogen": [{"nearest_O_Å": 0.973, "next_O_Å": 2.24, "between_those_O_Å": 2.67, "nearest_O's_metals": "Ga at 1.98 Å (4 O), Ga at 2.09 Å (5 O), Zn at 2.16 Å (4 O)", "Bader_charge_e": 0.59}]}, "end_over_the_start_eV": {"r²SCAN": 0.8, "HSE06": 0.85, "DD-PBE0": 0.88, "HISS": 0.93, "HSE06, relaxed": 0.85}, "barrier_eV": {"r²SCAN": 0.98, "HSE06": 0.99, "DD-PBE0": 1.0, "HISS": 1.04, "HSE06, relaxed": 0.99}, "barrier's_range_across_methods": {"eV": 0.06, "percent_of_their_mean": 6}, "zero-point_change_eV": -0.1, "rates": {"100 °C": {"prefactor_THz": 69.0, "log10_of_the_rate_per_second": {"r²SCAN": 0.6, "HSE06": 0.5, "DD-PBE0": 0.3, "HISS": -0.3, "HSE06, relaxed": 0.5}, "range_in_decades": 0.9, "H's_rate_over_D's": 3.8}, "250 °C": {"prefactor_THz": 25.0, "log10_of_the_rate_per_second": {"r²SCAN": 3.9, "HSE06": 3.9, "DD-PBE0": 3.7, "HISS": 3.3, "HSE06, relaxed": 3.9}, "range_in_decades": 0.6, "H's_rate_over_D's": 2.7}, "400 °C": {"prefactor_THz": 14.0, "log10_of_the_rate_per_second": {"r²SCAN": 5.8, "HSE06": 5.8, "DD-PBE0": 5.7, "HISS": 5.3, "HSE06, relaxed": 5.8}, "range_in_decades": 0.5, "H's_rate_over_D's": 2.2}}}, {"hop": "the proton moves to another O", "saddles_on_the_way": 2, "H_moves_Å": [3.58], "film's_change": {"furthest_move": "O by 1.39 Å", "move_over_0.5_Å": "2 O", "bonds_broken": "2 Ga–O", "bonds_made": "1 Ga–O"}, "saddle": {"its_unstable_mode_moves_most": "H", "hydrogen": [{"nearest_O_Å": 1.197, "next_O_Å": 1.23, "between_those_O_Å": 2.41, "nearest_O's_metals": "Ga at 1.82 Å (4 O), Zn at 1.93 Å (4 O)", "Bader_charge_e": 0.6}], "atoms_within_3.5_Å_of_the_moving_H_xyz": "H 0.00 0.00 0.00; O -1.19 0.09 0.09; O 1.21 0.19 -0.14; Ga -0.85 1.69 0.90; Ga 1.20 -0.68 -1.78; Zn -1.95 -0.33 -1.64; Zn 2.13 -1.27 0.73; O -0.38 -1.08 -2.64; O 1.75 -2.27 -1.05; O 0.31 3.01 0.43; O -0.61 1.34 2.70", "imaginary_wavenumber_cm⁻¹": 627}, "end": {"hydrogen_is": "a hydroxyl", "hydrogen": [{"nearest_O_Å": 0.967, "next_O_Å": 2.36, "between_those_O_Å": 2.67, "nearest_O's_metals": "Ga at 1.96 Å (5 O), Zn at 1.97 Å (4 O)", "Bader_charge_e": 0.55}]}, "end_over_the_start_eV": {"r²SCAN": 0.51, "HSE06": 0.48, "DD-PBE0": 0.49, "HISS": 0.47, "HSE06, relaxed": 0.45}, "barrier_eV": {"r²SCAN": 0.99, "HSE06": 0.87, "DD-PBE0": 0.88, "HISS": 0.87, "HSE06, relaxed": 0.84}, "barrier's_range_across_methods": {"eV": 0.14, "percent_of_their_mean": 16}, "zero-point_change_eV": -0.08, "other_saddles_that_slow_it": [{"over_r²SCAN's_highest_eV": {"r²SCAN": -0.05, "HSE06": -0.02, "DD-PBE0": -0.03, "HISS": -0.04}, "imaginary_wavenumber_cm⁻¹": 109, "zero-point_change_eV": 0.01, "prefactor_THz": {"100 °C": 11.0, "250 °C": 11.0, "400 °C": 11.0}}], "rates": {"100 °C": {"prefactor_THz": 210.0, "log10_of_the_rate_per_second": {"r²SCAN": 0.3, "HSE06": 1.5, "DD-PBE0": 1.5, "HISS": 1.8, "HSE06, relaxed": 1.9}, "range_in_decades": 1.6, "H's_rate_over_D's": 1.6}, "250 °C": {"prefactor_THz": 100.0, "log10_of_the_rate_per_second": {"r²SCAN": 3.9, "HSE06": 4.8, "DD-PBE0": 4.8, "HISS": 5.0, "HSE06, relaxed": 5.0}, "range_in_decades": 1.1, "H's_rate_over_D's": 1.5}, "400 °C": {"prefactor_THz": 65.0, "log10_of_the_rate_per_second": {"r²SCAN": 5.9, "HSE06": 6.6, "DD-PBE0": 6.6, "HISS": 6.7, "HSE06, relaxed": 6.8}, "range_in_decades": 0.9, "H's_rate_over_D's": 1.4}}, "notes": ["Its rates, and H's over D's (in r²SCAN), count the other saddle given too, while the barrier and the prefactor beside them are those of r²SCAN's highest alone. A height over it is from single points at both saddles, as the search left them, with spin tested only at a narrow gap. Relaxed HSE06 takes HSE06's."]}]}, {"charge": "−1", "start": {"hydrogen_is": "H on metal", "hydrogen": [{"nearest_O_Å": 2.499, "its_metals": "Ga at 1.62 Å (3 O), Zn at 1.77 Å (4 O)", "Bader_charge_e": -0.44}]}, "search": "22 relaxations at neighbouring places, 12 NEBs and 18 saddles", "ionising": "It can give electrons to the conduction band, as it becomes a hydroxyl. In r²SCAN the lowest such way found has its top 1.38 eV over the start. That is only an upper bound, and has no rate, since the band lies well over its true edge at this k-point.", "hops": [{"hop": "H moves among the metals", "saddles_on_the_way": 1, "H_moves_Å": [3.28], "film's_change": {"furthest_move": "Ga by 0.95 Å", "move_over_0.5_Å": "1 Ga, 2 O, 1 Zn and 1 In", "bonds_broken": "2 Zn–O", "bonds_made": "1 In–O, 1 Ga–O and 2 Zn–O"}, "saddle": {"its_unstable_mode_moves_most": "H", "hydrogen": [{"nearest_O_Å": 2.414, "its_metals": "Ga at 1.63 Å (4 O)", "Bader_charge_e": -0.44}], "atoms_within_3.5_Å_of_the_moving_H_xyz": "H 0.00 0.00 0.00; Ga -0.05 1.54 -0.53; Zn -1.08 0.27 2.09; O -0.19 1.90 1.47; O -0.15 0.83 -2.29; O -0.58 -1.70 1.89; Zn 2.72 -0.96 -0.69; In -1.93 -2.57 0.67; Ga 1.35 -0.06 -3.01; O 1.78 -1.71 -2.20; O 0.98 3.06 -0.86; O -1.63 2.90 -0.54; O 2.77 0.64 -1.85; O -2.96 0.83 1.59", "imaginary_wavenumber_cm⁻¹": 255}, "end": {"hydrogen_is": "H on metal", "hydrogen": [{"nearest_O_Å": 2.553, "its_metals": "In at 1.78 Å (4 O)", "Bader_charge_e": -0.41}]}, "end_over_the_start_eV": {"r²SCAN": -0.14, "HSE06": -0.09, "DD-PBE0": -0.09, "HISS": -0.03, "HSE06, relaxed": -0.09}, "barrier_eV": {"r²SCAN": 0.95, "HSE06": 1.0, "DD-PBE0": 0.98, "HISS": 0.98, "HSE06, relaxed": 0.99}, "barrier's_range_across_methods": {"eV": 0.05, "percent_of_their_mean": 5}, "repeats": [{"method": "Exact exchange with RPA correlation in our DFT code, on r²SCAN's orbitals, with a screening cutoff of 200 eV and at the same k-point and structures. The program warns of so coarse a mesh, but in one InGaZnO₄ cell a 2×2×2 one moved a level and two barriers by under 0.01 eV (about 1% of a barrier).", "barrier_eV": 1.0}], "zero-point_change_eV": -0.02, "rates": {"100 °C": {"prefactor_THz": 13.0, "log10_of_the_rate_per_second": {"r²SCAN": 0.3, "HSE06": -0.4, "DD-PBE0": -0.1, "HISS": -0.1, "HSE06, relaxed": -0.3}, "range_in_decades": 0.7, "H's_rate_over_D's": 1.6}, "250 °C": {"prefactor_THz": 11.0, "log10_of_the_rate_per_second": {"r²SCAN": 3.9, "HSE06": 3.4, "DD-PBE0": 3.6, "HISS": 3.6, "HSE06, relaxed": 3.5}, "range_in_decades": 0.5, "H's_rate_over_D's": 1.5}, "400 °C": {"prefactor_THz": 11.0, "log10_of_the_rate_per_second": {"r²SCAN": 5.9, "HSE06": 5.6, "DD-PBE0": 5.7, "HISS": 5.7, "HSE06, relaxed": 5.6}, "range_in_decades": 0.4, "H's_rate_over_D's": 1.4}}}, {"hop": "H moves among the metals", "saddles_on_the_way": 1, "H_moves_Å": [3.72], "film's_change": {"furthest_move": "Ga by 0.92 Å", "move_over_0.5_Å": "1 Ga, 1 O and 1 Zn", "bonds_broken": "1 Zn–O", "bonds_made": "1 In–O, 1 Ga–O and 1 Zn–O"}, "saddle": {"its_unstable_mode_moves_most": "H", "hydrogen": [{"nearest_O_Å": 2.391, "its_metals": "In at 1.90 Å (5 O)", "Bader_charge_e": -0.45}], "atoms_within_3.5_Å_of_the_moving_H_xyz": "H 0.00 0.00 0.00; In 1.33 0.21 1.34; Zn 0.27 -2.09 -0.91; O 1.58 -1.72 0.50; O 0.28 2.12 1.09; O 0.45 -0.63 -2.29; Ga -1.27 1.28 1.86; Ga 0.18 2.48 -0.74; O -0.52 -0.20 2.72; O -2.61 0.42 0.93; Ga -2.64 0.67 -0.92; O -1.56 2.13 -1.16; O 1.43 1.98 -2.02; Ga 2.09 0.20 -2.42; O -2.60 -0.66 -2.13", "imaginary_wavenumber_cm⁻¹": 159}, "end": {"hydrogen_is": "H on metal", "hydrogen": [{"nearest_O_Å": 2.384, "its_metals": "Ga at 1.61 Å (4 O), In at 2.15 Å (5 O)", "Bader_charge_e": -0.48}]}, "end_over_the_start_eV": {"r²SCAN": 0.36, "HSE06": 0.39, "DD-PBE0": 0.37, "HISS": 0.35, "HSE06, relaxed": 0.38}, "barrier_eV": {"r²SCAN": 1.52, "HSE06": 1.52, "DD-PBE0": 1.5, "HISS": 1.54, "HSE06, relaxed": 1.49}, "barrier's_range_across_methods": {"eV": 0.05, "percent_of_their_mean": 3}, "zero-point_change_eV": -0.03, "rates": {"100 °C": {"prefactor_THz": 14.0, "log10_of_the_rate_per_second": {"r²SCAN": -7.3, "HSE06": -7.4, "DD-PBE0": -7.1, "HISS": -7.6, "HSE06, relaxed": -7.0}, "range_in_decades": 0.7, "H's_rate_over_D's": 1.6}, "250 °C": {"prefactor_THz": 11.0, "log10_of_the_rate_per_second": {"r²SCAN": -1.6, "HSE06": -1.6, "DD-PBE0": -1.4, "HISS": -1.8, "HSE06, relaxed": -1.3}, "range_in_decades": 0.5, "H's_rate_over_D's": 1.4}, "400 °C": {"prefactor_THz": 10.0, "log10_of_the_rate_per_second": {"r²SCAN": 1.6, "HSE06": 1.6, "DD-PBE0": 1.8, "HISS": 1.5, "HSE06, relaxed": 1.9}, "range_in_decades": 0.4, "H's_rate_over_D's": 1.3}}}]}], "note_on_the_runs": "A run of rough relaxations has up to four, with the time of all and the steps of the longest.", "run_times": ["rough r²SCAN relaxations of a search, in our DFT code, 10 runs (169 atoms): 157 to 587 s each on 8 vCPUs (AMD EPYC).", "rough r²SCAN bands, with their saddles and descents, in our DFT code, 42 runs (169 atoms): 215 to 2,673 s each on 8 vCPUs (AMD EPYC, Intel Xeon).", "r²SCAN saddle search and single point, in our DFT code, 6 runs (169 atoms): 276 to 729 s each on 8 vCPUs (AMD EPYC, Intel Xeon).", "single points in HSE06, DD-PBE0, HISS, with the search for lower states, in our DFT code, 10 runs (169 atoms): 39 to 62 s each on one H200.", "HSE06 saddle search and single point, in our DFT code, 5 runs (169 atoms): 28 to 41 s each on one H200.", "r²SCAN relaxation and single point, in our DFT code, 5 runs (169 atoms): 221 to 331 s each on 8 vCPUs (AMD EPYC).", "HSE06 relaxation and single point, in our DFT code, 5 runs (169 atoms): 24 to 30 s each on one H200.", "the whole cell's rough r²SCAN force constants, by finite differences, in our DFT code, 7 runs (169 atoms): 167 to 237 s each on one H200.", "single point with r²SCAN, then the RPA, in our DFT code, 4 runs (169 atoms): 94 to 99 s each on one H200.", "the whole cell's rough r²SCAN force constants, by finite differences, in our DFT code, 2 runs (169 atoms): 202 to 217 s each on one H100.", "single points in r²SCAN, HSE06, DD-PBE0, HISS, with the search for lower states, in our DFT code, 4 runs (169 atoms): 44 to 51 s each on one H100."]}